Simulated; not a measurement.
{"material": "amorphous ZrO₂ on 4H-SiC", "family": "amorphous insulators on GaN and silicon carbide", "design": {"channel": "4H-SiC", "host": "Zr", "guest": null, "share": 0.1, "nitrogen": 0}, "what": "one cell of amorphous ZrO₂", "formula": "Zr33O66", "method": "Quenched from the melt with the learned potential PET-MAD, which also gave the vibrations, and relaxed with its cell in r²SCAN (our DFT code). The gap with vibrations is from one snapshot, so its difference from the gap at rest is noisy. A gap is at Γ. It passes over one filled level for every 20 anions, and up to as many empty ones that are spread over fewer than ten atoms. The optical permittivity is from r²SCAN in VASP.", "check_against_measurements": {"summary": "Barriers for holes were compared with 18 photoemission values from three groups, mostly of simple oxides on GaN. A change of insulator within one group's values was 0.63 eV off, against 1.03 eV for predicting no change, but among the metal oxides alone it was hardly better than predicting no change. Barriers for electrons failed the same check (1.6 eV off, no better than no change), and oxynitrides, the interface's own dipole and the other properties are unchecked.", "properties": {"barrier for holes": {"bar": "missed, with an error in a change of 0.63 eV, where 0.5 was allowed and predicting no change gives 1.03", "least_change_taken_as_resolved": "0.65 eV"}}, "failed": {"barrier for electrons": "an error in a change of 1.63 eV, against a bar of 0.50 and 1.60 for predicting no change"}}, "known_limit": "Against 12 measured cases on GaN and SiC, ten of this method's conduction edges were within about 0.8 eV, as often high as low. MgO's was about 3 eV too low, and that of an oxide of Al and Ti 1.5 eV too high. So a change in the barrier for electrons between insulators was no better than predicting none.", "caveats": ["By our own rule, a cell is partly crystallised if its cations' strongest Bragg peak is over half a perfect crystal's. Glassy ones have 0.15 to 0.4 of it, and some lie between.", "The hybrid's gaps of these glasses can miss those of real films by about 2 eV either way. Silica's is 9.9 eV against a measured 8.9 (Afanas'ev and Stesmans, 2000), and MgO's barriers on GaN are 2.3 eV for holes and 0.1 for electrons, against a measured 1.2 and 2.8 (Supardan and colleagues, 2019)."], "quench_ps": 14.1, "partly_crystallised": false, "density_g_cm3": 5.197, "optical_permittivity_zz": 4.428, "gap_ev": {"r2scan": 4.378, "hse06": 5.475, "dielectric_dependent_pbe0": 6.011, "dielectric_dependent_pbe0_with_vibrations": 5.534}, "cations": {"Zr": {"anions_around": 6.424, "median_bond_angstrom": 2.121}}, "largest_force_left_ev_angstrom": 0.043, "structure_from_learned_potential": {"lattice_angstrom": [[10.954, 0.0, 0.0], [0.0, 10.954, 0.0], [0.0, 0.0, 10.954]], "sites_fractional": [["O", 0.4295, 0.006, 0.8605], ["O", 0.6774, 0.23, 0.991], ["O", 0.9448, 0.9998, 0.8175], ["Zr", 0.0817, 0.3065, 0.9804], ["Zr", 0.3499, 0.5646, 0.2505], ["O", 0.5844, 0.5422, 0.9038], ["Zr", 0.7916, 0.927, 0.7358], ["Zr", 0.5282, 0.8611, 0.1272], ["O", 0.7098, 0.0886, 0.7894], ["O", 0.9388, 0.1775, 0.6261], ["Zr", 0.807, 0.1349, 0.4709], ["O", 0.0432, 0.4925, 0.9588], ["O", 0.2665, 0.3962, 0.9405], ["Zr", 0.2932, 0.0561, 0.9864], ["O", 0.7063, 0.2442, 0.5811], ["O", 0.9299, 0.2552, 0.3853], ["O", 0.6662, 0.1299, 0.3462], ["Zr", 0.0071, 0.8526, 0.9254], ["O", 0.589, 0.0272, 0.0925], ["O", 0.8432, 0.4029, 0.8858], ["Zr", 0.2523, 0.864, 0.2697], ["Zr", 0.3819, 0.6034, 0.5969], ["O", 0.1015, 0.4302, 0.7209], ["O", 0.3715, 0.3659, 0.2881], ["O", 0.7929, 0.6185, 0.7571], ["O", 0.7412, 0.7288, 0.501], ["O", 0.9955, 0.2919, 0.1482], ["O", 0.4553, 0.2094, 0.4758], ["Zr", 0.3356, 0.3295, 0.1074], ["O", 0.7839, 0.5798, 0.0313], ["Zr", 0.0875, 0.0956, 0.7401], ["O", 0.1753, 0.1804, 0.3525], ["Zr", 0.2753, 0.3492, 0.7494], ["O", 0.4427, 0.4929, 0.0956], ["Zr", 0.8983, 0.8568, 0.467], ["Zr", 0.8883, 0.3918, 0.2643], ["Zr", 0.7083, 0.1481, 0.1587], ["O", 0.2038, 0.46, 0.1625], ["O", 0.3506, 0.9608, 0.383], ["Zr", 0.0559, 0.6145, 0.4141], ["O", 0.6358, 0.3241, 0.7917], ["O", 0.1906, 0.6742, 0.2757], ["Zr", 0.458, 0.872, 0.7221], ["Zr", 0.7791, 0.567, 0.5773], ["Zr", 0.8133, 0.2549, 0.764], ["Zr", 0.5502, 0.1592, 0.8697], ["O", 0.1704, 0.9546, 0.6663], ["O", 0.8299, 0.8193, 0.8894], ["O", 0.7348, 0.3515, 0.1761], ["O", 0.6863, 0.6212, 0.283], ["O", 0.5883, 0.8868, 0.3232], ["O", 0.1176, 0.9616, 0.2097], ["O", 0.8685, 0.083, 0.157], ["O", 0.152, 0.9685, 0.9198], ["O", 0.4942, 0.7502, 0.5669], ["O", 0.9375, 0.0192, 0.3888], ["Zr", 0.682, 0.7052, 0.9131], ["Zr", 0.021, 0.3501, 0.5566], ["O", 0.087, 0.8078, 0.4614], ["O", 0.9164, 0.7324, 0.3339], ["Zr", 0.6968, 0.4184, 0.9841], ["O", 0.6296, 0.8278, 0.771], ["O", 0.4967, 0.7544, 0.963], ["O", 0.3703, 0.5204, 0.7703], ["O", 0.8911, 0.4848, 0.4352], ["O", 0.9388, 0.848, 0.6441], ["O", 0.9696, 0.548, 0.2172], ["O", 0.3628, 0.4054, 0.5783], ["O", 0.9766, 0.222, 0.8624], ["O", 0.8746, 0.4096, 0.6617], ["O", 0.4295, 0.2024, 0.0105], ["O", 0.3164, 0.7525, 0.7235], ["O", 0.0606, 0.7105, 0.8208], ["O", 0.9892, 0.7537, 0.0801], ["O", 0.2074, 0.1927, 0.8475], ["O", 0.4372, 0.5797, 0.4102], ["O", 0.4282, 0.7378, 0.2382], ["Zr", 0.1065, 0.6025, 0.091], ["Zr", 0.8208, 0.6879, 0.1807], ["O", 0.199, 0.1922, 0.0894], ["O", 0.2175, 0.6394, 0.5367], ["O", 0.176, 0.242, 0.6062], ["O", 0.9881, 0.6177, 0.5956], ["Zr", 0.3986, 0.5903, 0.9389], ["O", 0.7604, 0.9757, 0.5496], ["Zr", 0.035, 0.1182, 0.2519], ["Zr", 0.1303, 0.7769, 0.6446], ["Zr", 0.5093, 0.0331, 0.433], ["Zr", 0.5443, 0.327, 0.6152], ["O", 0.1349, 0.4314, 0.4339], ["O", 0.2643, 0.671, 0.0339], ["O", 0.6983, 0.7935, 0.0875], ["O", 0.3474, 0.9359, 0.1185], ["Zr", 0.2866, 0.2905, 0.4361], ["O", 0.5026, 0.999, 0.6055], ["O", 0.6066, 0.4989, 0.5815], ["Zr", 0.9622, 0.5398, 0.7914], ["Zr", 0.576, 0.7159, 0.3965], ["O", 0.4333, 0.2422, 0.7448]]}, "structure_after_r2scan": {"lattice_angstrom": [[10.755, 0.046, 0.021], [0.046, 11.163, 0.173], [0.021, 0.173, 10.824]], "sites_fractional": [["O", 0.4319, 0.0035, 0.8712], ["O", 0.6965, 0.2296, 0.9805], ["O", 0.9485, 0.9954, 0.8102], ["Zr", 0.0541, 0.3191, 0.9794], ["Zr", 0.3559, 0.5639, 0.2381], ["O", 0.5842, 0.5524, 0.8964], ["Zr", 0.7903, 0.9312, 0.7302], ["Zr", 0.5271, 0.869, 0.1232], ["O", 0.7087, 0.0888, 0.7854], ["O", 0.9372, 0.1769, 0.6254], ["Zr", 0.8069, 0.137, 0.4703], ["O", 0.0431, 0.5084, 0.9595], ["O", 0.2382, 0.3757, 0.9387], ["Zr", 0.2839, 0.0589, 0.9924], ["O", 0.7073, 0.2476, 0.5788], ["O", 0.9255, 0.2625, 0.3853], ["O", 0.666, 0.1295, 0.343], ["Zr", 0.0096, 0.85, 0.9225], ["O", 0.5977, 0.0319, 0.0735], ["O", 0.8619, 0.3936, 0.8997], ["Zr", 0.2448, 0.8622, 0.2822], ["Zr", 0.3894, 0.5951, 0.6014], ["O", 0.0982, 0.4224, 0.7229], ["O", 0.3778, 0.3713, 0.2841], ["O", 0.7929, 0.6142, 0.7613], ["O", 0.7393, 0.7325, 0.503], ["O", 0.9817, 0.3064, 0.1518], ["O", 0.4541, 0.206, 0.4765], ["Zr", 0.3235, 0.3304, 0.1056], ["O", 0.7797, 0.5768, 0.0353], ["Zr", 0.097, 0.0887, 0.7343], ["O", 0.1817, 0.1904, 0.3448], ["Zr", 0.2729, 0.3365, 0.7513], ["O", 0.4347, 0.4848, 0.0763], ["Zr", 0.8994, 0.8613, 0.4589], ["Zr", 0.8717, 0.4, 0.268], ["Zr", 0.7101, 0.15, 0.1541], ["O", 0.2004, 0.4624, 0.1678], ["O", 0.3478, 0.9572, 0.3893], ["Zr", 0.059, 0.6124, 0.4161], ["O", 0.6401, 0.3337, 0.7953], ["O", 0.1929, 0.6712, 0.2779], ["Zr", 0.4526, 0.8712, 0.7356], ["Zr", 0.7753, 0.5708, 0.5785], ["Zr", 0.8154, 0.2519, 0.7709], ["Zr", 0.5518, 0.1522, 0.8811], ["O", 0.1912, 0.943, 0.6721], ["O", 0.8316, 0.8179, 0.8815], ["O", 0.7218, 0.3511, 0.1711], ["O", 0.6879, 0.6158, 0.2928], ["O", 0.5868, 0.8905, 0.3176], ["O", 0.1191, 0.9686, 0.2132], ["O", 0.8739, 0.0893, 0.1533], ["O", 0.1549, 0.9604, 0.9229], ["O", 0.4845, 0.7511, 0.564], ["O", 0.9434, 0.0269, 0.391], ["Zr", 0.6838, 0.708, 0.9128], ["Zr", 0.0143, 0.3486, 0.557], ["O", 0.0965, 0.8116, 0.4517], ["O", 0.9181, 0.7344, 0.3335], ["Zr", 0.6958, 0.4205, 0.978], ["O", 0.6312, 0.8287, 0.7641], ["O", 0.4982, 0.7639, 0.9573], ["O", 0.3712, 0.4995, 0.7746], ["O", 0.8893, 0.486, 0.4416], ["O", 0.9447, 0.8517, 0.6359], ["O", 0.9662, 0.5491, 0.2225], ["O", 0.364, 0.4014, 0.5776], ["O", 0.9839, 0.2094, 0.8588], ["O", 0.8704, 0.4097, 0.6668], ["O", 0.4254, 0.203, 0.0185], ["O", 0.3353, 0.7265, 0.7529], ["O", 0.0658, 0.7126, 0.8176], ["O", 0.9878, 0.7548, 0.0819], ["O", 0.2244, 0.1701, 0.8346], ["O", 0.433, 0.5818, 0.4078], ["O", 0.4356, 0.737, 0.2341], ["Zr", 0.1054, 0.6058, 0.0956], ["Zr", 0.8184, 0.6862, 0.1835], ["O", 0.1778, 0.1913, 0.0863], ["O", 0.2194, 0.6398, 0.5475], ["O", 0.175, 0.2393, 0.6044], ["O", 0.9865, 0.622, 0.5968], ["Zr", 0.3987, 0.6065, 0.9206], ["O", 0.7567, 0.9759, 0.5433], ["Zr", 0.0409, 0.1281, 0.2466], ["Zr", 0.1324, 0.7774, 0.6412], ["Zr", 0.5068, 0.0321, 0.4369], ["Zr", 0.5463, 0.328, 0.619], ["O", 0.135, 0.435, 0.4385], ["O", 0.2716, 0.6645, 0.0427], ["O", 0.6993, 0.7932, 0.0868], ["O", 0.3483, 0.9394, 0.1269], ["Zr", 0.2903, 0.2961, 0.4346], ["O", 0.4969, 0.9942, 0.6103], ["O", 0.5997, 0.5046, 0.5853], ["Zr", 0.9679, 0.5435, 0.7877], ["Zr", 0.5684, 0.7192, 0.3952], ["O", 0.4414, 0.2365, 0.7478]]}, "run_times": ["r²SCAN and HSE06 on the channel's crystal in our DFT code (8 atoms): 8 s on 16 vCPUs (Intel Xeon).", "melt, quench and vibrations of the glass with PET-MAD, 6 runs (99 atoms): 888 to 1,535 s each on 4 vCPUs (AMD EPYC, Intel Xeon).", "r²SCAN relaxation of the glass in our DFT code, 6 runs (99 atoms): 70 to 394 s each on 16 vCPUs (AMD EPYC, Intel Xeon).", "levels of the glass in our DFT code, once with HSE06 and twice with dielectric-dependent PBE0, 6 runs (99 atoms): 195 to 486 s each on 16 vCPUs (AMD EPYC, Intel Xeon).", "melt and quench of the insulator on the channel with PET-MAD, 10 runs (273 atoms): 609 to 1,631 s each on 16 vCPUs (AMD EPYC, Intel Xeon).", "r²SCAN relaxation of the stack in our DFT code, 10 runs (369 atoms): 152 to 483 s each on 16 vCPUs (AMD EPYC, Intel Xeon)."]}